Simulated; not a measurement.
{"formula": "CaCrF6", "space_group": "Fm-3m", "property": "effective masses", "method": {"name": "r²SCAN+U without spin–orbit coupling or phonons, as the bare bands' conductivity masses, averaged over each edge's carriers at 300 K", "program": "The DFT code and BoltzTraP2 26.3.1"}, "notes": ["The distance to the next band is the least at one k-point, among the states within 0.1 eV of the edge.", "The masses are averaged over magnetic domains.", "A density-of-states mass is that of one band with both spins which would hold as many carriers.", "The moments are held in their order, which a real crystal may have lost at 300 K. Another order, even of nearly the same energy, can halve or double a heavy mass.", "These masses can depend strongly on the U, and with the same U two codes differed by a quarter in one of our tests. Real carriers in such a crystal may hop as small polarons, which are left out.", "The remaining notes are on the crystal's structure and ground state.", "In our tests on five chlorides and bromides, the gap in r²SCAN with a U was up to 1.5 eV too narrow. We have tested no fluoride, whose gap may be several eV too narrow.", "r²SCAN+U can choose the wrong magnetic order, or give one to a crystal that really has none."], "caution": "Some of these results are doubtful; see the notes after them.", "structure": {"cell": {"a": 8.139}, "sites": [["Ca", "4a", 0, 0, 0], ["Cr", "4b", 0.5, 0.5, 0.5], ["F", "24e", 0.276, 0, 0]], "relaxed_in": "r²SCAN+U (U = 1 eV on Cr)", "starting_structure": "a calculated one from the Alexandria database"}, "values": {"electron_mass_mₑ": 8.8, "electron_density_of_states_mass_mₑ": 4.1, "effective_density_of_conduction_states_at_300_K_per_cm3": 2.1e+20, "conduction_bottom_at": "Γ", "distance_to_the_next_conduction_band_of_its_spin_eV": 2.82, "distance_to_the_conduction_bottom_of_the_other_spin_eV": 1.51, "hole_mass_mₑ": 11, "hole_density_of_states_mass_mₑ": 11, "effective_density_of_valence_states_at_300_K_per_cm3": 8.7e+20, "valence_top_at": "X", "distance_to_the_next_valence_band_of_its_spin_eV": 0.01, "distance_to_the_valence_top_of_the_other_spin_eV": 1.46}, "ground_state": {"method": "r²SCAN+U", "program": "dft", "energy_above_hull_meV_per_atom": 9, "magnetic_order": "ferromagnetic", "kind_of_order_is_decided_in_this_method": false}, "notes_on_the_results": {"notes": ["The gap of these bands, 1.06 eV, is well under HSE06's, 3.16, but HSE06 can overstate the gaps of such compounds, so either may be the nearer.", "The remaining notes are on the crystal's structure and ground state.", "The crystal lies 9 meV per atom above another structure of this formula, a measured one (COD 1525280) in space group R-3.", "The magnetic order is undecided, since the lowest states are too close to rank with confidence.", "The gap depends on the order: in r²SCAN+U and on the same k-points, another state, with opposed spins and no net moment, has a gap that is 0.12 eV wider."], "on_the_method": {"known_error": "We have no test on magnets or on bands as narrow as its electrons' and holes', whose masses depend strongly on the functional and the U, and whose real carriers often hop as small polarons."}}, "run_times": {"this_property": ["r²SCAN+U single point with band energies, 4 runs (8 atoms, 432 k-points, spin-polarised): from 10 s (bands at 44 k-points) to 21 s (bands at 320 k-points) on 16 vCPUs (AMD EPYC), summing to 67 s.", "BoltzTraP2, band interpolation and Boltzmann transport (8 atoms, 3 bands, 258 irreducible k-points): 5 s on 4 vCPUs (AMD EPYC).", "Together these used 18 vCPU-minutes."]}}